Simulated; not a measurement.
{"formula": "Pb2(BO3)Br", "space_group": "P321", "property": "point defect", "of": {"defect": "N on O's site"}, "method": {"name": "r²SCAN supercell at one k-point, searched from several starting structures in PBEsol, corrected for its size, and set against HSE06's band edges", "program": "VASP 6.6.1, with our DFT code for the band edges and the permittivity, and pydefect 0.10.1 for the correction", "known_error": "Twenty-four acceptors' levels were 0.26 eV from measured ones on average, and mostly too deep; formation energies were 0.5 eV off for Schottky and Frenkel pairs, nearly all in halides, and a like calculation of neutral oxygen vacancies was 0.8 eV off."}, "notes": ["Charges from +1 to −1 were calculated, in a supercell of 56 atoms whose images lie 10.0 Å apart. There, at one mean-value k-point, away from Γ, VASP relaxed ten defect structures with PBEsol, and then, with r²SCAN, the best at each charge that the defect held. A relaxation stops, often at its first step in the second functional, once it is predicted to gain under 4 meV more in the first or 8 meV in the second, and that gain is counted. One that runs out of steps may have up to 50 meV left. The size correction (after Kumagai and Oba) uses a static permittivity of 10.9 to 14.5 by axis.", "Br₂, N₂ and O₂ are taken as no richer than at 1000 K and 1 bar, and all else is at 0 K.", "The remaining notes are on the crystal's structure and ground state.", "The gap in r²SCAN is typically 20 to 30% too narrow, by our tests.", "With spin–orbit coupling a gap in r²SCAN is usually too narrow, so it needn't be nearer the real one than the gap without."], "caution": "Some of these results are doubtful; see the notes after them.", "values": {"host_band_gap_eV": 4.29, "stable_charges": [1, 0, -1], "transition_levels": [{"charges": "+1/0", "above_valence_band_eV": 0.48, "below_conduction_band_eV": 3.81}, {"charges": "0/-1", "above_valence_band_eV": 1.55, "below_conduction_band_eV": 2.74}], "formation_energy_with_fermi_level_at_valence_band_top_eV": {"+1": 2.32, "0": 2.8, "-1": 4.35}, "formation_energy_with_fermi_level_in_mid_gap_eV": 2.21, "growth_for_these_energies": {"favours_the_defect": "most", "chemical_potentials_from_elements_at_0_K_eV": {"N": -1.03, "O": -2.87}, "in_equilibrium_with": ["N₂ gas at 1000 K and 1 bar", "elemental Pb", "solid Pb₂B₅O₉Br from the Materials Project", "solid PbBr₂ from the Materials Project"]}, "unpaired_electrons": {"+1": 0, "0": 1, "-1": 0}, "capture_of_a_carrier": {"charge_before": 0, "captures": "electron", "zero_phonon_line_eV": 2.74, "relaxation_energy_eV": 0.96, "mean_phonon_energy_meV": 62, "huang_rhys_factor": null, "classical_barrier_to_nonradiative_capture_eV": 0.82, "emission_peak_if_radiative_eV": 1.78, "emission_width_at_300_K_eV": 0.63}}, "structure": {"cell": {"a": 4.99, "c": 6.79}, "sites": [["Pb", "2d", "1/3", "2/3", 0.21], ["B", "1a", 0, 0, 0], ["O", "3e", 0.7238, 0, 0], ["Br", "1b", 0, 0, 0.5]], "relaxed_in": "r²SCAN", "starting_structure": "a calculated one from the Open Quantum Materials Database"}, "ground_state": {"method": "r²SCAN", "program": "our DFT code", "energy_above_hull_meV_per_atom": 0, "magnetic_order": "none"}, "notes_on_the_results": {"notes": ["Aligned by the mean electrostatic potential, HSE06's valence-band top lies 0.37 eV below r²SCAN's, and its conduction-band bottom 0.21 eV above r²SCAN's, whose gap is 3.70 eV with the supercell's settings. These values leave out spin–orbit coupling, which narrows the ground state's gap by 0.37 eV. Unless it is said below, a deep level stays put while those edges move, so its depth changes by that edge's shift.", "At a charge of −1, it has 1 B at 1.41 Å and 2 Pb at 2.22 Å, where O had 1 B at 1.38 Å and 2 Pb at 2.31 Å. At a charge of 0, with one unpaired electron and 76% of the atoms' spin on one N, it has 1 B at 1.44 Å, where O had 1 B at 1.38 Å. At a charge of +1, it has 1 B at 1.45 Å and 1 Pb at 2.11 Å, where O had 1 B at 1.38 Å, and lies 0.5 Å off the site, and one Br atom has moved 1.0 Å towards the defect's site.", "At a charge of 0 the defect can capture an electron from the conduction-band bottom, which frees 2.74 eV. The atoms then move, by 5.7 amu^½ Å in mass-weighted distance, and give 0.96 eV to phonons, so the emission peaks at 1.78 eV. Of that relaxation, 0.26 eV is the correction for the cell's size, mostly for the ions' polarisation beyond it. The motion and its forces are only those within the cell. By the forces that set off that motion, the phonons' mean energy is 62 meV, and so the Huang–Rhys factor is 16. That makes the band 0.57 eV wide at half its height in the cold, and 0.63 eV at 300 K. The two states' parabolas cross 0.82 eV up, which is the classical barrier to capture without light. Any error in HSE06's gap passes into these energies. Stiff modes rule the phonons' mean energy, and far softer ones the atoms' motion, so that Huang–Rhys factor can't be trusted. The electron is taken from its band's edge, though by this method it first traps itself in this crystal, by 0.35 eV, which would lower the zero-phonon line by as much. In our tests in GaN, this method's emission peaks were 0.15 to 0.9 eV too low.", "By this method, the last hole at a charge of +1 is bound hardly more deeply, if at all, than one that traps itself in the perfect crystal, which gains 0.38 eV with its self-interaction avoided. So it may belong or pass to the host, and that charge may not be stable. Only the nearest neighbours are listed, so longer bonds may be left out. In such a compound of Pb, HSE06's gap may be too wide as well as too narrow, and the levels' depths err with it. The edges' error also passes into the formation energies of charged states, and of those with a shallow or localised carrier."]}, "run_times": {"this_property": ["Our DFT code, r²SCAN single point, 2 runs (7 atoms): 6 s (100 k-points) and 17 s (288 k-points) on 4 vCPUs.", "Our DFT code, HSE06 single point with band energies (7 atoms, 36 k-points, bands at 1 k-point): 14 s on 16 vCPUs (AMD EPYC).", "Our DFT code, r²SCAN single point with band energies (7 atoms, 144 k-points, bands at 4 k-points): 11 s on 4 vCPUs (Intel Xeon).", "Our DFT code, r²SCAN DFPT Γ-point phonons, permittivity and Born charges with their ground state (7 atoms, 100 k-points, further k-points of its own for the field's response): 33 s on 16 vCPUs (Intel Xeon).", "pydefect, finite-size charge corrections, 11 runs: 2 to 4 s each on 4 vCPUs (AMD EPYC), summing to 30 s.", "Its runs, timed or not, include those on the perfect crystal, and any on an element, but not those behind its hull of competing phases."]}}